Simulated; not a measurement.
{"formula": "WGeAs", "space_group": "C2/m", "property": "relaxed structure and formation energy", "method": {"name": "r²SCAN", "program": "our DFT code", "known_error": "On compounds other than oxides and halides in our tests, it missed measured formation enthalpies by 0.06 eV per atom and volumes by 1.6% on average. Its competing phases and elements may have used any of our builds. Put on one zero, their energies agreed within 0.13 meV per atom in nine of ten, but about one magnetic run in fifty ended in another state."}, "notes": ["A learned potential took the relaxation's first steps, and DFT finished it. No distortion of lower symmetry was looked for, except any that an order of spins or orbitals brings, so the crystal may be unstable against one.", "The values with spin–orbit coupling rest on a further run, with no atom moved. All the others leave it out. In our tests on six compounds, our DFT code and VASP differed by 0.01 eV per atom on average in the coupling's effect on the formation energy.", "The hull is built from a list of measured and predicted phases of these elements, in the same method. Most of those were relaxed by a learned potential and then loosely by DFT, which in a few left the potential's cell as it was.", "In our tests the cohesive energies of 22 transition metals missed by 0.4 eV per atom on average, and a compound carries its elements' errors in proportion.", "The states at the Fermi level are averaged over about 0.1 eV.", "The formation energy is relative to bcc W, diamond Ge and black As (not its usual form).", "Our list of phases has no other structure of this formula, so none was compared.", "The relaxed crystal is itself among the listed phases, one from the Materials Project."], "structure": {"cell": {"a": 9.225, "b": 3.304, "c": 7.683, "beta": 120.16}, "sites": [["W", "4i", 0.1542, 0, 0.2008], ["Ge", "4i", 0.3944, 0, 0.1], ["As", "4i", 0.1438, 0, 0.5348]], "relaxed_in": "r²SCAN", "before_relaxation": {"source": "a calculated one from the Materials Project", "space_group": "C2/m", "cell": {"a": 9.314, "b": 3.319, "c": 7.721, "beta": 120.09}, "sites": [["W", "4i", 0.1543, 0, 0.1999], ["Ge", "4i", 0.3963, 0, 0.1044], ["As", "4i", 0.1442, 0, 0.5344]]}}, "values": {"formation_energy_eV_per_atom": -0.007, "energy_above_hull_meV_per_atom": 48, "cohesive_energy_eV_per_atom": 4.91, "band_gap_eV": 0.0, "states_at_fermi_level_per_eV_per_atom": 0.11, "unenhanced_sommerfeld_coefficient_mJ_per_K2_per_mol_of_atoms": 0.26, "density_g_per_cm3": 10.87, "volume_Å3_per_atom": 16.87, "magnetic_order": "none", "formation_energy_with_spin_orbit_eV_per_atom": 0.008, "band_gap_with_spin_orbit_eV": 0.0, "states_at_fermi_level_with_spin_orbit_per_eV_per_atom": 0.11, "dimensions_of_bonding": 3, "is_polar": false, "nearest_neighbours_Å": {"As–As": 2.43, "W–As": 2.55, "W–Ge": 2.69}, "neighbours": {"W": "3 As (2 at 2.55 and 1 at 2.62 Å), 5 Ge at 2.69 Å and 3 W (1 at 2.97 and 2 at 3.30 Å)", "Ge": "5 W at 2.69 Å and 3 Ge (2 at 2.84 and 1 at 3.03 Å)", "As": "3 As (1 at 2.43 and 2 at 2.81 Å) and 3 W (2 at 2.55 and 1 at 2.62 Å)"}, "lowest_mixture_of_other_formulas": [{"formula": "W2As3", "space_group": "C2/m", "share_of_atoms": 0.556, "formation_energy_eV_per_atom": -0.098, "structure_is_from": "the Materials Project"}, {"formula": "Ge", "share_of_atoms": 0.333}, {"formula": "W", "share_of_atoms": 0.111}], "energy_above_that_mixture_meV_per_atom": 48}, "notes_on_the_results": {"notes": ["Through its 3 As, W shares edges with 2 W, and corners with 2 W (W–As–W 81°). That count leaves out Ge.", "No lower state came from starting with parallel spins.", "It has no gap, as the valence and conduction bands overlap, by at least 0.42 eV.", "With spin–orbit coupling it has no gap, as the valence and conduction bands overlap by at least 0.38 eV. Without it there is none, as they overlap by at least 0.42 eV. The two overlaps come from different k-points, so a change in them needn't all be the coupling's."]}, "run_times": {"relaxation_and_ground_state": ["The learned potential PET-MAD, first guess at the structure, which DFT may not use (6 atoms): 13 s on 4 vCPUs (Intel Xeon).", "Our DFT code, r²SCAN single point, 5 runs (6 atoms): from 7 s (108 k-points, spin-polarised) to 25 s (972 k-points) on 4 vCPUs, summing to 65 s.", "Our DFT code, r²SCAN relaxation (6 atoms, 400 k-points, 8 steps): 15 s on 4 vCPUs (AMD EPYC 9R05).", "Our DFT code, r²SCAN single point with band energies, 4 runs (6 atoms, 480 k-points): from 10 s (bands at 15 k-points) to 80 s (bands at 2,122 k-points) on 4 vCPUs, summing to 2.1 min.", "Our DFT code, r²SCAN single point with density of states (6 atoms, 225 k-points, 1,800-point k-mesh for the density of states): 7 s on 16 vCPUs (Intel Xeon).", "Our DFT code, r²SCAN+SOC single point with density of states (6 atoms, 225 k-points, 1,800-point k-mesh for the density of states): 4 s on one H100 GPU.", "Our DFT code, r²SCAN+SOC single point with band energies (6 atoms, 225 k-points, bands at 11 k-points): 41 s on 4 vCPUs (Intel Xeon Platinum 8488C).", "Together these used 19 vCPU-minutes and 4 s of an H100."]}}